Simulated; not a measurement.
{"material": "amorphous Hf₅₅Si₄₅ oxynitride with 8% N", "family": "amorphous high-κ oxides", "design": {"base": "Hf", "second": "Si", "second_percent": 45, "third": null, "third_percent": 0, "fourth": null, "fourth_percent": 0, "nitrogen": 8}, "nominal_atomic_percent": {"Hf": 18.82, "N": 5.26, "O": 60.53, "Si": 15.39}, "method": "One cell of this glass, which learned potentials quenched from the melt and DFT then relaxed. One cell's values scatter about the glass's. Springs kept the hot anions from pairing. So fast a quench leaves more disorder than a real glass has, and the composition may really crystallise or unmix. VASP then calculated the cells in r²SCAN+rVV10 at one k-point, without spin. A cell counts as relaxed if no force is over 0.15 eV/Å. A learned potential proposes how the ions follow a strain or a field, and directions in which it slides are pinned. That can leave one cell's modulus a fifth too high. The moduli are Voigt's averages, an upper bound. Neighbours are counted within 1.32 times the cation's usual distance to its three nearest anions, and their means are over the cations. The mean bond length averages each kind of bond's median. The formation energy is from the elements' crystals and molecules, whose runs had their own cutoff and k-meshes, with no correction. The electrons' responses are plain r²SCAN's. The spectrum is of independent electrons on a finer mesh, with the empty bands raised by HSE06's shift. Tauc's line is fitted where α is 30,000 to 200,000 per cm, and no gap is given where it ends well below the cells' lowest transitions. The index is at 633 nm, from ε∞ in a finite field, with that spectrum's dispersion.", "check_against_measurements": {"summary": "Against measurements on dense films and bulk glasses of oxides and oxynitrides, this method's mean error, and its root-mean-square error in a change, were: density 1% low and 5% (45 cases); Young's modulus 18% low and 21% (29 cases); index 1% high and 3% (34 cases); dielectric constant κ 3% low and 37% (76 cases); Tauc gap 13% low and 23% (31 cases, and 1 with no value). Over amorphous materials of all sorts, they were 1% high and 2% for 50 bond lengths, and 1% high and 13% for 53 coordination numbers. No formation energy or thermal conductivity was compared.", "properties": {"density": {"bar": "met", "least_change_taken_as_resolved": "12%"}, "Young's modulus": {"bar": "missed, with an error in a change of 21% (23% among films), against a bar of 11% and 64% for predicting no change", "least_change_taken_as_resolved": "26%"}, "refractive index": {"bar": "missed, with an error in a change of 4.1% among films, against a bar of 3.5% and 19% for predicting no change", "least_change_taken_as_resolved": "7%"}, "dielectric constant κ": {"bar": "missed, with an error in a change of 37% (45% among films), against a bar of 15% and 90% for predicting no change", "least_change_taken_as_resolved": "57%"}, "Tauc gap": {"bar": "missed, with an error in a change of 23%, against a bar of 9% and 39% for predicting no change", "least_change_taken_as_resolved": "26%"}, "mean bond length": {"bar": "missed, with an error in a change of 2.7% among films, against a bar of 2% and 22% for predicting no change", "least_change_taken_as_resolved": "4%"}, "mean coordination number": {"bar": "missed, with an error in a change of 13% (15% among films), against a bar of 10% and 69% for predicting no change", "least_change_taken_as_resolved": "17%"}}}, "atoms_in_the_cell": {"Hf": 19, "N": 6, "O": 59, "Si": 15}, "density_g_per_cm3": 6.558, "youngs_modulus_gpa": 121.307, "mean_coordination": 5.118, "mean_bond_length_angstrom": 1.942, "formation_energy_ev_per_atom": -3.147, "static_dielectric_constant": 11.809, "refractive_index": 1.919, "tauc_gap_ev": 4.677, "bulk_modulus_gpa": 95.679, "shear_modulus_gpa": 47.066, "electronic_dielectric_constant": 3.583, "hse06_gap_between_levels_at_gamma_ev": 4.511, "failures": [], "structure_from_the_learned_potential": {"cubic_cell_side_angstrom": 10.751, "positions_angstrom": {"Hf": [[5.976, 6.689, 5.714], [0.023, 4.196, 1.452], [1.266, 1.147, 1.838], [9.636, 6.253, 9.78], [10.012, 0.545, 8.215], [3.925, 6.313, 3.125], [8.853, 10.211, 3.45], [3.207, 8.583, 6.226], [2.375, 6.816, 8.897], [8.843, 3.261, 8.775], [1.712, 2.699, 7.312], [5.923, 1.705, 10.014], [5.73, 8.946, 8.802], [1.413, 0.404, 4.928], [2.986, 2.931, 3.761], [5.808, 9.724, 1.842], [2.262, 10.152, 9.494], [7.753, 5.328, 3.204], [9.711, 5.306, 6.044]], "N": [[9.162, 8.139, 10.639], [1.977, 2.285, 5.435], [8.168, 1.837, 7.063], [1.547, 3.141, 2.302], [8.608, 1.368, 9.731], [5.525, 5.265, 0.387]], "O": [[9.643, 4.33, 10.401], [0.356, 6.198, 0.721], [10.728, 2.123, 0.526], [8.573, 2.351, 1.65], [3.352, 3.767, 7.664], [2.368, 0.363, 0.434], [10.38, 0.888, 6.08], [5.482, 5.101, 8.453], [5.6, 2.516, 7.623], [0.494, 6.467, 8.695], [4.571, 7.386, 9.509], [4.065, 7.411, 4.785], [7.016, 0.547, 2.606], [9.457, 10.657, 1.152], [8.131, 9.494, 5.166], [7.977, 5.93, 5.142], [9.815, 7.697, 6.192], [8.998, 9.689, 7.686], [8.532, 1.342, 4.266], [10.622, 2.623, 8.207], [9.995, 8.454, 3.673], [2.577, 0.833, 3.322], [9.673, 4.81, 2.906], [0.676, 6.419, 4.934], [9.078, 5.106, 7.861], [4.189, 10.052, 9.086], [2.043, 8.15, 10.486], [4.975, 9.987, 3.619], [0.078, 10.122, 9.764], [5.516, 0.239, 0.43], [6.078, 2.643, 1.337], [5.943, 6.303, 3.693], [4.142, 4.261, 2.353], [7.835, 6.417, 1.516], [1.545, 0.723, 8.068], [2.831, 4.971, 4.509], [5.306, 4.85, 6.048], [4.58, 7.528, 1.518], [2.171, 7.038, 2.41], [0.487, 8.873, 1.411], [7.652, 8.894, 2.183], [1.297, 8.993, 5.295], [7.071, 3.495, 3.453], [4.696, 1.911, 4.2], [4.349, 2.885, 10.462], [6.4, 0.276, 8.443], [0.067, 0.31, 3.383], [5.958, 0.444, 5.866], [3.009, 5.831, 10.615], [6.522, 8.549, 0.017], [9.532, 3.466, 5.473], [4.985, 8.2, 7.02], [7.569, 6.234, 9.605], [2.688, 6.496, 6.773], [7.025, 3.561, 9.727], [3.439, 10.53, 5.604], [2.256, 8.644, 7.989], [7.307, 7.772, 7.044], [0.955, 4.583, 6.55]], "Si": [[4.894, 3.78, 0.977], [4.917, 4.024, 7.39], [1.339, 7.491, 1.113], [7.195, 2.186, 2.529], [9.12, 1.914, 5.633], [8.51, 8.705, 6.52], [1.914, 5.569, 5.701], [9.26, 1.443, 0.496], [10.158, 9.385, 0.307], [6.579, 1.233, 7.117], [6.461, 5.105, 9.742], [4.431, 6.582, 0.172], [0.083, 7.976, 4.905], [4.76, 0.394, 4.737], [7.795, 7.872, 0.839]]}}, "structure_relaxed_by_dft": {"cubic_cell_side_angstrom": 10.702, "positions_angstrom": {"Hf": [[5.898, 6.648, 5.709], [10.632, 4.129, 1.526], [1.251, 1.085, 1.806], [9.606, 6.206, 9.758], [9.978, 0.559, 8.164], [3.898, 6.269, 3.126], [8.816, 10.136, 3.382], [3.155, 8.544, 6.213], [2.39, 6.733, 8.849], [8.78, 3.283, 8.729], [1.699, 2.707, 7.31], [6.031, 1.638, 10.068], [5.739, 8.867, 8.712], [1.386, 0.422, 4.926], [2.994, 2.905, 3.724], [5.774, 9.62, 1.82], [2.264, 10.076, 9.404], [7.717, 5.378, 3.211], [9.656, 5.308, 5.992]], "N": [[9.15, 8.122, 10.545], [2.007, 2.285, 5.437], [8.098, 1.831, 7.042], [1.497, 3.097, 2.303], [8.468, 1.403, 9.766], [5.522, 5.244, 0.37]], "O": [[9.554, 4.29, 10.386], [0.332, 6.147, 0.763], [0.047, 2.091, 0.43], [8.738, 2.405, 1.77], [3.299, 3.831, 7.712], [2.382, 0.313, 0.413], [10.261, 0.897, 5.986], [5.49, 5.155, 8.308], [5.514, 2.509, 7.526], [0.519, 6.337, 8.671], [4.559, 7.352, 9.48], [3.985, 7.374, 4.764], [7.078, 0.504, 2.484], [9.455, 10.626, 1.155], [8.117, 9.508, 5.137], [7.883, 5.946, 5.183], [9.732, 7.667, 6.162], [8.971, 9.665, 7.657], [8.352, 1.433, 4.178], [10.548, 2.598, 8.169], [9.914, 8.368, 3.621], [2.539, 0.835, 3.313], [9.657, 4.882, 3.042], [0.665, 6.4, 4.923], [9.035, 5.101, 7.824], [4.148, 9.961, 8.873], [2.023, 8.102, 10.419], [5.009, 9.895, 3.623], [0.086, 10.118, 9.708], [5.377, 0.179, 0.437], [6.246, 2.634, 1.374], [5.914, 6.35, 3.672], [4.192, 4.213, 2.37], [7.859, 6.352, 1.451], [1.5, 0.678, 7.938], [2.784, 4.93, 4.456], [5.197, 4.787, 5.932], [4.584, 7.523, 1.526], [2.175, 7.033, 2.415], [0.504, 8.848, 1.406], [7.642, 8.802, 2.156], [1.251, 8.974, 5.272], [7.069, 3.556, 3.474], [4.711, 1.863, 4.149], [4.437, 2.819, 10.492], [6.383, 0.272, 8.443], [0.019, 0.323, 3.381], [5.925, 0.389, 5.872], [2.981, 5.811, 10.623], [6.519, 8.527, 10.684], [9.437, 3.471, 5.442], [4.898, 8.061, 7.002], [7.535, 6.26, 9.533], [2.67, 6.438, 6.738], [6.958, 3.583, 9.597], [3.413, 10.473, 5.568], [2.15, 8.552, 7.944], [7.208, 7.845, 7.052], [0.922, 4.535, 6.5]], "Si": [[5.006, 3.732, 1.022], [4.859, 4.019, 7.326], [1.335, 7.44, 1.107], [7.346, 2.152, 2.7], [9.003, 1.934, 5.591], [8.452, 8.703, 6.492], [1.893, 5.523, 5.666], [9.254, 1.474, 0.516], [10.136, 9.358, 0.292], [6.511, 1.229, 7.109], [6.422, 5.127, 9.645], [4.417, 6.553, 0.193], [0.06, 7.944, 4.873], [4.75, 0.359, 4.721], [7.788, 7.819, 0.784]]}}, "run_times": ["melt and quench on the learned potential PET-MAD-S 1.6 (with VASP's single points, to correct its pressure), 6 runs (97 to 105 atoms): 4,619 to 5,558 s each on 4 vCPUs (AMD EPYC).", "r²SCAN+rVV10 relaxation in VASP, 6 runs (97 to 105 atoms): 255 to 1,857 s each on 16 vCPUs (AMD EPYC, Intel Xeon).", "r²SCAN response to a field in VASP, 4 runs (97 to 105 atoms): 588 to 2,606 s each on 16 vCPUs (AMD EPYC, Intel Xeon).", "r²SCAN response to a field in VASP (again, by damped steps, as the Born charges had missed their sum rule) (102 atoms): 1,831 s on 16 vCPUs (Intel Xeon).", "r²SCAN+rVV10 force constants in VASP, 4 runs (97 to 105 atoms): 350 to 653 s each on 16 vCPUs (AMD EPYC).", "r²SCAN+rVV10 elastic constants in VASP, 6 runs (97 to 105 atoms): 592 to 1,677 s each on 16 vCPUs (AMD EPYC, Intel Xeon).", "HSE06 levels in VASP, 4 runs (97 to 105 atoms): 115 to 307 s each on 16 vCPUs (AMD EPYC, Intel Xeon).", "r²SCAN optical spectrum in VASP, 4 runs (97 to 105 atoms): 279 to 493 s each on 16 vCPUs (AMD EPYC)."]}